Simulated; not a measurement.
{"formula": "Ca2Mg(PO4)2·2H2O", "space_group": "P-1", "property": "point defect", "of": {"defect": "Li on Ca's site"}, "method": {"name": "r²SCAN supercell at one k-point, searched from several starting structures in PBEsol, corrected for its size, and set against HSE06's band edges", "program": "VASP 6.6.1, with our DFT code for the band edges and the permittivity, and pydefect 0.10.1 for the correction", "known_error": "Twenty-four acceptors' levels were 0.26 eV from measured ones on average, and mostly too deep, and localised holes were up to 0.8 eV too deep; formation energies were 0.5 eV off for Schottky and Frenkel pairs, nearly all in halides, and a like calculation of neutral oxygen vacancies was 0.8 eV off."}, "notes": ["Charges from +1 to −1 were calculated, in a supercell of 95 atoms whose images lie 10.1 Å apart. There, at one mean-value k-point, away from Γ, VASP relaxed nine defect structures with PBEsol, and then, with r²SCAN, the best at each charge that the defect held. A relaxation stops, often at its first step in the second functional, once it is predicted to gain under 4 meV more in the first or 8 meV in the second, and that gain is counted. One that runs out of steps may have up to 50 meV left. The size correction (after Kumagai and Oba) uses a static permittivity of 7.0 to 9.0 by axis.", "The remaining notes are on the crystal's structure and ground state.", "The gap in r²SCAN is typically 20 to 30% too narrow, by our tests."], "caution": "Some of these results are doubtful; see the notes after them.", "values": {"host_band_gap_eV": 7.47, "stable_charges": [0, -1], "further_charges_may_be_stable": true, "transition_levels": [{"charges": "0/-1", "above_valence_band_eV": 1.82, "below_conduction_band_eV": 5.65, "kind": "hole localised at the defect"}], "formation_energy_with_fermi_level_at_valence_band_top_eV": {"0": 1.41, "-1": 3.23}, "formation_energy_with_fermi_level_in_mid_gap_eV": -0.5, "growth_for_these_energies": {"favours_the_defect": "most", "chemical_potentials_from_elements_at_0_K_eV": {"Li": -3.53, "Ca": -6.98}, "in_equilibrium_with": ["O₂ gas at 1000 K and 1 bar", "solid Mg₂P₂O₇·2H₂O from the Materials Project", "solid Li₃PO₄ from the Materials Project", "solid CaHPO₄ from the Materials Project", "solid MgHPO₄·3H₂O from the Materials Project"]}, "unpaired_electrons": {"0": 1, "-1": 0}, "capture_of_a_carrier": {"charge_before": 0, "captures": "electron", "zero_phonon_line_eV": 5.65, "relaxation_energy_eV": 1.52, "mean_phonon_energy_meV": 107, "huang_rhys_factor": 14.2, "classical_barrier_to_nonradiative_capture_eV": 2.8, "emission_peak_if_radiative_eV": 4.13, "emission_width_at_300_K_eV": 0.97}}, "structure": {"cell": {"a": 5.438, "b": 5.718, "c": 6.779, "alpha": 107.44, "beta": 97.22, "gamma": 108.65}, "sites": [["Ca", "2i", 0.3479, 0.6987, 0.2391], ["Mg", "1a", 0, 0, 0], ["H", "2i", 0.0803, 0.1698, 0.6831], ["H", "2i", 0.1457, 0.1231, 0.3974], ["P", "2i", 0.3359, 0.6658, 0.7559], ["O", "2i", 0.0686, 0.9497, 0.2779], ["O", "2i", 0.1063, 0.666, 0.8719], ["O", "2i", 0.2799, 0.3769, 0.6144], ["O", "2i", 0.3655, 0.8425, 0.6244], ["O", "2i", 0.4038, 0.2543, 0.0713]], "relaxed_in": "r²SCAN", "starting_structure": "a measured one from the Crystallography Open Database"}, "ground_state": {"method": "r²SCAN", "program": "our DFT code", "energy_above_hull_meV_per_atom": 0, "magnetic_order": "none"}, "notes_on_the_results": {"notes": ["Aligned by the mean electrostatic potential, HSE06's valence-band top lies 0.83 eV below r²SCAN's, and its conduction-band bottom 0.30 eV above r²SCAN's, whose gap is 6.35 eV with the supercell's settings. Unless it is said below, a deep level stays put while those edges move, so its depth changes by that edge's shift.", "At the level (0/−1) the hole is localised on a pair of O that were 2.49 Å apart. Its energy is taken from the orbital that it empties, in the distorted cell with that orbital filled, since r²SCAN would spread it out, and moves with the valence-band top from r²SCAN to HSE06. It isn't known whether the defect can turn positive, since no starting structure put a second hole into the first one's distortion.", "At a charge of −1, it has 4 O at 2.00 to 2.12 Å and 1 H at 2.50 Å, where Ca had 8 O at 2.36 to 2.67 Å and 1 H at 2.73 Å (of which 4 O are now 3.16 to 3.31 Å away), and lies 0.7 Å off the site. At a charge of 0 the defect has the localised hole. It is shared by two O, which close from 2.49 to 2.27 Å and hold 60% and 30% of its orbital.", "At a charge of 0 the defect can capture an electron from the conduction-band bottom, which frees 5.65 eV. The atoms then move, by 2.3 amu^½ Å in mass-weighted distance, and give 1.52 eV to phonons, so the emission peaks at 4.13 eV. Of that relaxation, 0.45 eV is the correction for the cell's size, mostly for the ions' polarisation beyond it. The motion and its forces are only those within the cell. By the forces that set off that motion, the phonons' mean energy is 107 meV, and so the Huang–Rhys factor is 14. That makes the band 0.95 eV wide at half its height in the cold, and 0.97 eV at 300 K. The two states' parabolas cross 2.8 eV up, which is the classical barrier to capture without light. Any error in HSE06's gap passes into these energies. Stiff modes rule the phonons' mean energy, so the Huang–Rhys factor is a lower bound. In our tests in GaN, this method's emission peaks were 0.15 to 0.9 eV too low.", "By this method a hole also traps itself in the perfect crystal, by 1.02 eV, so no more than the rest of its depth binds it to the defect.", "With the Fermi level at the valence-band top, the formation energy is 2.69 eV at a charge of +1. By these runs that charge is never stable, and in a larger cell the defect may not keep it.", "H₂ and O₂ are taken as no richer than at 1000 K and 1 bar, and all else is at 0 K. With the Fermi level less than 4.24 eV below the conduction-band bottom its energy is below zero, so it would form until it had pushed the Fermi level back.", "Only the nearest neighbours are listed, so longer bonds may be left out. HSE06 often makes so wide a gap too narrow, by a few tenths of an eV or, in the widest, by over 2 eV, so levels may lie further from one edge or both than is given, and one just inside the true gap may be missed. The edges' error also passes into the formation energies of charged states, and of those with a shallow or localised carrier."]}, "run_times": {"this_property": ["Our DFT code, r²SCAN single point (19 atoms, 60 k-points): 15 s on 4 vCPUs (Intel Xeon).", "Our DFT code, HSE06 single point with band energies (19 atoms, 36 k-points, bands at 1 k-point): 45 s on 16 vCPUs (Intel Xeon).", "Our DFT code, r²SCAN single point with band energies (19 atoms, 120 k-points, bands at 4 k-points): 6 s on 16 vCPUs (Intel Xeon).", "Our DFT code, r²SCAN DFPT Γ-point phonons, permittivity and Born charges with their ground state (19 atoms, 60 k-points, further k-points of its own for the field's response): 32 s on 16 vCPUs (AMD EPYC).", "pydefect, finite-size charge corrections, 19 runs: 2 to 5 s each on 4 vCPUs (Intel Xeon), summing to 60 s.", "Its runs, timed or not, include those on the perfect crystal, and any on an element, but not those behind its hull of competing phases."]}}